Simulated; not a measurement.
{"material": "amorphous SiO₂/largely crystalline HfO₂ with an oxide layer of Bi, at 3.6×10¹⁴ cations/cm²", "family": "thinner and thicker dipole layers between amorphous silica and largely crystalline hafnia", "design": {"dopant": "Bi", "codopant": null, "share": 50, "cations": 4}, "added_cations_1e14_per_cm2": {"Bi": 3.63}, "method": "Learned potentials made this structure. NEP89 quenched the two films, and PET-MAD relaxed them, and then, with every mass set to 25 u, melted the middle of the stack at 5000 K, held it at 3200 K for 4.5 ps, cooled it to 1400 K in 9 ps and then to 100 K, and relaxed it. r²SCAN at 500 eV (PAW, Γ point, dipole correction) then relaxed it for up to 12 steps, towards 0.12 eV/Å. Atoms tagged 0 stayed where the potentials put them, and those tagged 2 moved as one body. The undoped stacks' and crystalline oxides' values were calculated beforehand in the DFT code, with the same PAW files. A threshold shift is the vacuum step of a blank, which is the same stack with a layer of HfO₂, less this stack's. The blank's layer has as many cations as this one. What HSE06 adds to the blank is taken from a blank with eight. No cell was tested for whether bonds still join the silica to the hafnia.", "check_against_measurements": "At this dose the method failed its check. With La, Al and Y, mean shifts from the blank were 0.165 V off, where predicting no shift gives 0.166, though the three came out in the measured order. From the stack with no layer, which wasn't the check's zero, they were 0.05 V off. The measured values were interpolated or scaled from other doses, and the other elements and quantities are unchecked at this one. No measured shift was compared for Bi.", "limits": "There is no silicon channel, gate metal or fixed charge, and the layer was put at the interface by hand. The potentials have no explicit long-range electrostatics. PET-MAD's energies favour large dipoles more than r²SCAN's do, so it probably exaggerates differences between layers. The slab's free faces can set its gap. The melt's height is fixed by an assumed volume for each oxide, which the added thickness mostly repeats.", "note": "This is one small glass. Its step scatters from glass to glass by 0.6 to 1.2 V, depending on the layer, so only the mean of many is a prediction. A state's shares are as the DFT code divides it among the atoms, and another division would give other shares.", "zero_of_the_shifts": "The blank only adds HfO₂ to HfO₂, which should shift nothing, yet its vacuum step lies 0.21 ± 0.05 V from that of the stack with no layer, for an unknown cause. So the zero of these shifts is unsure by about that much, and those from the blank were mostly more negative than the measured ones.", "threshold_shift_of_all_cells_V": {"mean": -0.483, "standard_error": 0.069, "cells": 128, "mean_from_the_stack_with_no_layer": -0.269}, "r2SCAN": {"vacuum_step_hafnia_less_silica_eV": 0.151, "slab_gap_eV": 3.321, "highest_filled_state_shares": {"Si": 0.0, "O": 0.95, "Hf": 0.05, "Bi": 0.0}, "lowest_empty_state_shares": {"Si": 0.05, "O": 0.46, "Hf": 0.01, "Bi": 0.48}, "threshold_shift_V": -1.384, "largest_force_left_eV_per_angstrom": 0.223, "dopants": {"Bi": {"effective_coordination_number": 3.51, "oxygen_bond_angstrom": 2.178, "share_of_its_oxygens_on_Si": 0.6, "share_of_its_oxygens_on_Hf": 0.6}}, "Si_O_Si_bridges": 41, "oxygens_on_one_Si": 14, "O_O_bonds": 0}, "structure_from_the_learned_potentials": {"cell_angstrom": [10.5, 10.5, 28.0], "elements": "Si Si O O Si O Si O Si Si O O O O O O Si O O Si O O Si O O O O O Si O O O O Si O O Si Si O O Si O Si Si O O Si Si O O O O O O Si O O O O O O O Si O O Si O Si Si O O Si O O O Hf Hf O Hf Hf O Hf Hf O O O O O O Hf O O O O O O O O O Hf Hf O O O Hf Hf O O O Hf O O O O Hf O Hf O O Hf Hf O Hf Hf Hf Hf O O O O O Hf O Hf O O O O O Hf O O O Hf O Bi O Bi O O O Bi Bi O", "tags": "1010111100011110001000011011000000011001111000111010100111000110000100011122122211121221221112212221211211121222212111221211212111222211212111221111111111", "positions_angstrom": [[10.098, 4.925, 10.773], [3.743, 7.962, 6.134], [9.834, 8.767, 13.415], [6.683, 7.696, 8.029], [8.748, 8.059, 12.448], [1.239, 7.857, 9.461], [6.007, 8.439, 11.234], [2.725, 5.628, 9.23], [7.82, 4.75, 7.187], [2.595, 2.684, 7.464], [5.491, 1.182, 6.301], [1.305, 2.766, 12.554], [4.447, 1.477, 10.603], [4.657, 8.285, 12.065], [5.935, 9.775, 10.272], [7.615, 5.301, 8.706], [2.109, 6.927, 8.444], [10.08, 1.79, 8.3], [6.26, 7.014, 10.402], [6.416, 6.373, 8.914], [4.412, 10.348, 8.263], [3.906, 3.559, 7.783], [4.159, 0.345, 6.726], [7.302, 8.748, 12.19], [6.1, 6.679, 14.756], [9.396, 4.462, 7.024], [3.742, 3.559, 12.412], [3.357, 1.863, 14.237], [6.806, 7.455, 6.418], [1.114, 6.364, 7.312], [6.284, 1.548, 8.797], [2.072, 2.208, 8.9], [2.573, 7.153, 5.282], [4.028, 4.717, 8.904], [5.128, 5.672, 8.251], [0.202, 3.611, 10.032], [10.095, 7.619, 9.495], [6.64, 1.864, 7.232], [7.368, 5.939, 6.162], [0.512, 5.516, 11.984], [0.4, 1.411, 12.371], [9.966, 6.008, 9.574], [0.702, 8.155, 14.092], [9.496, 8.738, 6.49], [3.752, 9.564, 5.834], [1.523, 3.654, 6.79], [2.618, 3.094, 13.499], [0.593, 2.147, 9.517], [4.723, 4.091, 10.206], [0.493, 5.216, 5.094], [8.396, 6.747, 13.417], [6.892, 3.44, 6.954], [8.697, 4.425, 11.441], [9.544, 8.254, 8.051], [1.056, 6.641, 5.72], [9.392, 8.072, 10.904], [1.259, 9.084, 15.333], [0.446, 1.091, 10.735], [3.296, 7.754, 7.699], [2.926, 1.389, 6.573], [8.011, 1.134, 6.834], [1.14, 0.364, 13.308], [4.79, 2.923, 11.344], [10.473, 7.84, 5.537], [5.292, 7.533, 5.802], [9.605, 1.288, 6.806], [10.063, 10.273, 6.424], [5.219, 0.508, 9.526], [0.107, 3.94, 6.086], [7.954, 8.522, 5.947], [10.096, 2.412, 5.698], [7.689, 6.745, 14.958], [5.77, 2.234, 19.322], [5.677, 9.304, 19.2], [1.845, 4.04, 21.089], [8.565, 0.539, 22.471], [4.545, 0.671, 18.716], [4.564, 7.544, 20.895], [3.318, 0.541, 22.48], [5.979, 2.29, 21.37], [7.964, 8.102, 15.872], [2.588, 0.087, 14.687], [1.841, 2.544, 17.7], [9.816, 4.043, 20.884], [0.53, 2.067, 19.12], [9.815, 0.542, 20.888], [4.614, 2.294, 22.847], [3.206, 9.527, 18.375], [4.564, 0.545, 20.892], [0.732, 5.791, 21.37], [10.223, 0.19, 17.187], [5.584, 7.741, 17.2], [8.498, 2.415, 17.976], [9.813, 7.542, 20.885], [1.844, 7.543, 21.09], [9.344, 1.786, 12.713], [9.862, 2.294, 22.844], [7.422, 9.292, 22.894], [7.422, 5.787, 22.899], [7.002, 9.11, 17.33], [5.979, 9.291, 21.372], [0.747, 6.06, 19.197], [8.423, 9.258, 18.684], [2.172, 2.291, 22.906], [9.656, 7.561, 18.87], [9.413, 0.87, 18.773], [1.829, 8.277, 12.932], [2.173, 9.292, 22.905], [6.162, 0.415, 17.127], [3.317, 7.541, 22.482], [7.094, 0.541, 21.079], [4.564, 4.048, 20.895], [1.844, 0.541, 21.092], [3.426, 6.398, 14.168], [0.731, 2.291, 21.374], [0.158, 4.209, 17.024], [4.398, 7.451, 15.438], [5.137, 5.811, 19.161], [9.863, 9.287, 22.845], [8.568, 7.537, 22.471], [8.511, 4.395, 17.439], [7.421, 2.288, 22.893], [1.293, 9.482, 17.418], [4.343, 7.694, 18.759], [0.73, 9.29, 21.373], [1.381, 5.834, 17.359], [7.094, 4.041, 21.08], [3.105, 7.049, 17.154], [2.787, 4.376, 17.848], [2.124, 0.822, 16.544], [7.091, 7.539, 21.087], [3.317, 4.041, 22.481], [9.863, 5.788, 22.842], [8.567, 4.038, 22.469], [6.371, 3.973, 17.313], [4.097, 9.345, 15.012], [4.614, 5.792, 22.856], [3.137, 2.117, 19.14], [2.171, 5.792, 22.901], [4.677, 3.869, 18.697], [6.242, 2.795, 12.044], [4.316, 2.28, 17.111], [4.616, 9.294, 22.851], [5.977, 5.789, 21.378], [0.326, 7.634, 17.249], [6.036, 2.298, 16.024], [8.309, 5.379, 15.659], [10.466, 4.795, 13.958], [1.971, 4.133, 14.553], [0.515, 9.251, 19.286], [0.546, 6.656, 14.744], [3.1, 6.816, 12.202], [8.09, 2.45, 11.123], [8.47, 5.998, 18.533]]}, "structure_after_r2SCAN": {"cell_angstrom": [10.5, 10.5, 28.0], "elements": "Si Si O O Si O Si O Si Si O O O O O O Si O O Si O O Si O O O O O Si O O O O Si O O Si Si O O Si O Si Si O O Si Si O O O O O O Si O O O O O O O Si O O Si O Si Si O O Si O O O Hf Hf O Hf Hf O Hf Hf O O O O O O Hf O O O O O O O O O Hf Hf O O O Hf Hf O O O Hf O O O O Hf O Hf O O Hf Hf O Hf Hf Hf Hf O O O O O Hf O Hf O O O O O Hf O O O Hf O Bi O Bi O O O Bi Bi O", "tags": "1010111100011110001000011011000000011001111000111010100111000110000100011122122211121221221112212221211211121222212111221211212111222211212111221111111111", "positions_angstrom": [[10.124, 4.908, 10.77], [3.743, 7.962, 6.134], [9.784, 8.682, 13.349], [6.683, 7.696, 8.029], [8.688, 8.08, 12.317], [1.242, 7.85, 9.456], [5.93, 8.405, 11.224], [2.706, 5.604, 9.193], [7.82, 4.75, 7.187], [2.595, 2.684, 7.464], [5.491, 1.182, 6.301], [1.376, 2.691, 12.349], [4.446, 1.521, 10.605], [4.542, 8.118, 11.948], [5.852, 9.77, 10.293], [7.615, 5.301, 8.706], [2.109, 6.927, 8.444], [10.08, 1.79, 8.3], [6.297, 7.006, 10.394], [6.416, 6.373, 8.914], [4.412, 10.348, 8.263], [3.906, 3.559, 7.783], [4.159, 0.345, 6.726], [7.229, 8.785, 12.163], [5.967, 6.334, 14.272], [9.396, 4.462, 7.024], [3.711, 3.666, 12.408], [3.568, 1.601, 13.699], [6.806, 7.455, 6.418], [1.114, 6.364, 7.312], [6.284, 1.548, 8.797], [2.072, 2.208, 8.9], [2.573, 7.153, 5.282], [4.028, 4.717, 8.904], [5.128, 5.672, 8.251], [0.196, 3.622, 9.966], [10.092, 7.631, 9.479], [6.64, 1.864, 7.232], [7.368, 5.939, 6.162], [0.572, 5.439, 11.963], [0.425, 1.356, 12.269], [9.946, 6.029, 9.611], [0.68, 8.022, 13.894], [9.496, 8.738, 6.49], [3.752, 9.564, 5.834], [1.523, 3.654, 6.79], [2.64, 2.884, 13.39], [0.588, 2.153, 9.496], [4.717, 4.114, 10.214], [0.493, 5.216, 5.094], [8.339, 6.658, 13.063], [6.892, 3.44, 6.954], [8.733, 4.371, 11.441], [9.544, 8.254, 8.051], [1.056, 6.641, 5.72], [9.347, 8.19, 10.804], [1.397, 9.007, 14.99], [0.355, 1.044, 10.643], [3.296, 7.754, 7.699], [2.926, 1.389, 6.573], [8.011, 1.134, 6.834], [1.2, 0.263, 13.098], [4.776, 2.964, 11.374], [10.473, 7.84, 5.537], [5.292, 7.533, 5.802], [9.605, 1.288, 6.806], [10.063, 10.273, 6.424], [5.198, 0.523, 9.537], [0.107, 3.94, 6.086], [7.954, 8.522, 5.947], [10.096, 2.412, 5.698], [7.518, 6.649, 14.526], [5.384, 2.365, 18.669], [5.438, 9.458, 18.504], [1.45, 4.248, 20.451], [8.17, 0.747, 21.833], [4.164, 0.841, 17.952], [4.168, 7.753, 20.258], [2.923, 0.749, 21.843], [5.584, 2.499, 20.733], [7.66, 8.069, 15.323], [2.817, -0.122, 14.285], [1.496, 2.65, 16.938], [9.421, 4.252, 20.247], [0.158, 2.45, 18.533], [9.42, 0.75, 20.251], [4.219, 2.503, 22.209], [2.9, 9.52, 18.086], [4.169, 0.753, 20.255], [0.337, 5.999, 20.733], [10.609, 0.818, 16.595], [5.423, 7.674, 16.679], [8.144, 2.39, 17.194], [9.418, 7.751, 20.248], [1.449, 7.751, 20.453], [9.396, 1.771, 12.697], [9.467, 2.502, 22.207], [7.027, 9.5, 22.257], [7.027, 5.995, 22.262], [6.617, 9.251, 16.66], [5.584, 9.499, 20.735], [0.329, 6.241, 18.585], [8.206, 9.576, 17.766], [1.776, 2.5, 22.268], [9.322, 7.807, 18.228], [9.31, 1.017, 18.108], [1.713, 8.049, 12.658], [1.778, 9.5, 22.268], [5.73, 0.514, 16.389], [2.922, 7.75, 21.845], [6.699, 0.749, 20.441], [4.169, 4.257, 20.257], [1.449, 0.75, 20.455], [3.166, 6.026, 13.928], [0.336, 2.499, 20.736], [-0.093, 4.333, 16.398], [4.324, 7.19, 14.99], [4.874, 5.953, 18.622], [9.468, 9.496, 22.207], [8.173, 7.746, 21.834], [8.261, 4.536, 17.116], [7.026, 2.497, 22.256], [1.232, 9.645, 16.969], [4.123, 7.803, 18.193], [0.335, 9.499, 20.736], [1.132, 6.01, 16.808], [6.699, 4.25, 20.443], [2.9, 7.109, 16.654], [2.43, 4.52, 17.337], [2.586, 0.652, 16.142], [6.696, 7.747, 20.449], [2.922, 4.249, 21.844], [9.468, 5.997, 22.204], [8.172, 4.247, 21.832], [6.252, 4.287, 16.928], [4.269, 9.081, 14.535], [4.219, 6.0, 22.219], [2.77, 2.204, 18.365], [1.776, 6.0, 22.264], [4.351, 4.046, 18.074], [6.238, 2.84, 12.061], [4.224, 2.712, 16.404], [4.221, 9.502, 22.214], [5.582, 5.997, 20.74], [0.122, 7.9, 16.751], [6.113, 2.53, 15.626], [8.244, 5.339, 15.242], [10.318, 4.597, 13.972], [1.82, 3.438, 14.704], [0.086, 9.622, 18.648], [0.514, 6.528, 14.642], [2.957, 6.552, 11.961], [8.083, 2.423, 11.138], [8.116, 6.286, 17.951]]}, "run_times": ["melt and quench of 2 cells with the learned potential PET-MAD, 64 runs (154 atoms): 1,754 to 5,091 s each on 4 vCPUs (AMD EPYC, Intel Xeon).", "r²SCAN relaxation, 128 runs (154 atoms): 95 to 1,143 s each on 16 vCPUs (AMD EPYC, Intel Xeon).", "HSE06 single point, 4 runs (154 atoms): 344 to 1,081 s each on 16 vCPUs (AMD EPYC, Intel Xeon)."]}